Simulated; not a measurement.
{"fragment": "RuO", "formula": "RuO", "covered_by": "O*, 15 in the cell, or 14.0 a nm²", "face": "RuAl(100)", "about": "Part of a network of reactions for the thermal atomic layer deposition of RuAl on itself. The slab was cut from the crystal at rev-vdW-DF2's lattice (a = 2.993 Å), and is 8.8 Å thick, with its lowest 57% of atoms held and Al outermost. In rev-vdW-DF2 it had the lowest surface energy of 8 endings of 5 low-index faces that aren't polar, each in its smallest cell, at chemical potentials midway between those of the film's equilibria with its two neighbouring solids. In rev-vdW-DF2's tests of this slab with Cl, CO and an adatom, a finer k-mesh than the energies' moved an energy of adsorption by up to 0.02 eV (0.9%), a wider cell (where the site was the same) by 0.02 eV (0.9%), and more held layers by 0.02 eV (1.2%), where the percentages are of those energies' mean size.", "method": "Plane-wave PAW DFT in our DFT code. rev-vdW-DF2 made the structures and vibrations, from starts that learned potentials proposed, and r²SCAN+rVV10, optB88-vdW and RPBE are single points on those structures. optB88-vdW is close kin to rev-vdW-DF2, so their agreement shows little. RPBE has no dispersion, so it binds large fragments too weakly, to the slab and to each other. A star marks what is adsorbed. Energies are electronic, with no zero-point energy unless they say so. PET-MAD ran with D3 dispersion. The layer's copies are spectators, and whatever the equation names is added to them. Every structure has that same count, which stay whole on the slab but are arranged anew, and its energy is taken against the layer alone, as its own search arranged it, which needn't be the lowest way. What is added can squeeze the spectators into the rest of a small cell, which can cost more than on a wide face at this coverage. Only a metal atom that is added, bare or in a complex, may bond to spectators, and not if one of its ligands is their like. Any other bond to one counts as another species, and so as another step. Whether such a layer would form, or last at a process's temperature, isn't tested here.", "the_layer_alone_in_rev-vdW-DF2": {"copies_by_their_bonds": {"O to 3 Al and 1 Ru": 6, "O to 3 Al": 5, "O to 2 Al and 1 Ru": 2, "O to 2 Al": 2}, "it_rebuilds_the_face": "It moves atoms of the slab by up to about 1.7 Å."}, "known_errors": ["Against 9 binding energies of H, O and small molecules on Ru, Rh and Ir, derived from measurements, the mean absolute error was 0.33 eV (29% of the mean size) in rev-vdW-DF2, 0.49 (43%) in r²SCAN+rVV10, 0.33 (29%) in optB88-vdW and 0.29 (25%) in RPBE. In rev-vdW-DF2, all of them were too strong. RPBE's error is mostly that of NH₃ and two alkanes, which it binds too weakly or not at all. In rev-vdW-DF2, 7 differences between them of over 0.2 eV (0.61 on average) were 25% off, and 100% had the right sign. So rev-vdW-DF2 missed our pass mark (0.2 eV and 25%, with differences under 50% off and 85% right in sign). Trends between faces are barely tested. No measured case had a halogen, a precursor or a large ligand, or was on Mo or a compound.", "In all 26 whole reactions that were checked against tabulated enthalpies (of metal halides, carbonyls and RuO₄), all four methods put the way from the gaseous precursor to the film too far uphill, by a mean 1.6 to 1.9 eV a molecule (47% to 57% of the mean size). Their spread doesn't show this error, and how it's shared among the steps is unknown.", "That check is of clean faces. Among spectators only two values were checked, water's binding among O on Ru and CO's barrier to burning among O on Rh (with 0.44 of a layer, against the measured 0.5), and the mean absolute error was 0.18 eV (20% of the mean size) in rev-vdW-DF2, 0.33 (37%) in r²SCAN+rVV10, 0.18 (21%) in optB88-vdW and 0.27 (30%) in RPBE. These are too few for a pass.", "A lower arrangement may exist. A fragment that is no step's reactant has seldom had such a start.", "Of 161 random states and tops on covered faces, a search twice as long from another seed found one lower by over 0.1 eV for 29 (18%), by 1.12 eV at most, and only a higher one for 25. It found one for 1 of the 2 that had none.", "In 14 random cases with no spin in the narrower cells, VASP's r²SCAN+rVV10 gave the saddles' heights over their two ends within 0.008 eV of this program's on average (1.0% of their mean size), and 0.04 eV at worst."], "outcome": "The learned potential PET-MAD found no minimum in which it and the layer both stay whole, with no bond between them that would count here as another species. So DFT didn't run it, which doesn't show that it can't bind.", "its_starts": "it bonded to a spectator (34 starts); two spectators came within bonding distance (12 starts); one of the slab's atoms left its site (10 starts)", "run_times": ["a search for a fragment's layers with the learned potential PET-MAD (109 atoms): 3,048 s on 16 vCPUs (AMD EPYC).", "anneals by molecular dynamics, and relaxations with a learned potential, and not DFT (99 atoms): 105 s on one shared H100.", "relaxations with a learned potential, and not DFT (99 atoms): 1 s on one shared H100.", "rev-vdW-DF2 relaxation of a slab in our DFT code, 4 runs (99 atoms): 47 to 63 s each on 16 vCPUs (AMD EPYC).", "rev-vdW-DF2 single point on a slab in our DFT code, with a search for lower electronic states (99 atoms): 258 s on 16 vCPUs (AMD EPYC).", "a search for a fragment's poses with the learned potential PET-MAD (86 atoms): 141 s on 16 vCPUs (AMD EPYC).", "a search for a fragment's poses among spectators with the learned potential PET-MAD (101 atoms): 297 s on 16 vCPUs (AMD EPYC)."]}